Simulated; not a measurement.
{"formula": "HfZrCu2Ga2", "space_group": "P-6m2", "property": "orbital make-up of the electronic states", "method": {"name": "r²SCAN, with Löwdin's projections of the states", "program": "our DFT code", "known_error": "In our tests on 61 crystals, our DFT code and VASP agreed within 0.05 eV on a centre and 1 point on a share nine times in ten, but another choice of orbitals often changes a share by 10 to 60% of itself, and typically moves a centre by 0.1 eV, or by 0.3 for an early metal's d and 0.7 for a metal's p."}, "notes": ["Our DFT code projects the states on free atoms' orbitals, made orthogonal by Löwdin's method, and our own script averages over energy, so counts and shares are approximate.", "A shell's centre is the mean energy of the middle 80% of its filled states, over all its element's atoms, and its marks are the means around their 10% and 90% points. Its count includes its share of the bonds, so a formally empty shell has one too.", "Energies are from the Fermi level, and states are counted down to −12 eV, or −17 for Hf 5d, Zr 4d, Ga 4s and Ga 4p. A shell may have gaps between its marks, so its centre is a mean and needn't be a level. Weight in a distant band can pull a mark far out, and the centre too.", "Densities of states are of both spins, and are converged to about 5%, except beside narrow peaks and in dips. Those at the Fermi level are averaged over about 0.1 eV, so beside a steep edge they take in its tail.", "The rest of the states lies in shells that aren't named, such as most elements' outer s, or in no orbital, as between the atoms. Most metals' empty p shells aren't projected on, so their neighbours' counts and shares take in part of that weight.", "These states are calculated without spin–orbit coupling, which would split Hf 5d."], "caution": "The crystal's structure or ground state is in some doubt; see the notes after the results.", "structure": {"cell": {"a": 4.162, "c": 6.504}, "sites": [["Hf", "1a", 0, 0, 0], ["Zr", "1b", 0, 0, 0.5], ["Cu", "2h", "1/3", "2/3", 0.2887], ["Ga", "2i", "2/3", "1/3", 0.2261]], "relaxed_in": "r²SCAN", "starting_structure": "a calculated one from the Open Quantum Materials Database"}, "values": {"filled_shells": {"Hf 5d": {"electrons_per_atom": 3.0, "centre_eV": -2.34, "lower_mark_eV": -6.3, "upper_mark_eV": -0.4}, "Zr 4d": {"electrons_per_atom": 3.2, "centre_eV": -2.16, "lower_mark_eV": -5.5, "upper_mark_eV": -0.4}, "Cu 3d": {"electrons_per_atom": 9.6, "centre_eV": -3.49, "lower_mark_eV": -4.2, "upper_mark_eV": -2.5}, "Ga 4s": {"electrons_per_atom": 1.2, "centre_eV": -6.97, "lower_mark_eV": -8.9, "upper_mark_eV": -2.7}, "Ga 4p": {"electrons_per_atom": 2.6, "centre_eV": -2.78, "lower_mark_eV": -6.0, "upper_mark_eV": -0.8}}, "states_at_the_fermi_level_per_eV_per_atom": 0.22, "mean_states_per_eV_per_atom_in_ranges_from_the_fermi_level": {"−1.5 to 0 eV": 0.61, "−0.3 to 0 eV": 0.3, "0 to 0.3 eV": 0.32, "0 to 1.5 eV": 0.38}, "shares_at_the_fermi_level_percent": {"Hf 5d": 36, "Zr 4d": 30, "Ga 4p": 15, "Cu 3d": 11, "Ga 4s": 1, "the rest": 7}, "states_at_the_fermi_level_per_eV_per_atom_of_its_element": {"Hf 5d": 0.49, "Zr 4d": 0.4, "Cu 3d": 0.076, "Ga 4s": 0.004, "Ga 4p": 0.1}}, "ground_state": {"method": "r²SCAN", "program": "our DFT code", "energy_above_hull_meV_per_atom": 19, "magnetic_order": "none"}, "notes_on_the_results": {"notes": ["Within 1.5 eV of the Fermi level the density of states, per eV and atom and averaged over about 0.1 eV, is highest (0.91) at −1.10 eV. It stays above half of that from −2.08 to −0.28 eV, which reaches beyond those 1.5 eV. Within 1.5 eV of the Fermi level it is lowest (0.21) at −0.05 eV.", "The remaining notes are on the crystal's structure and ground state.", "The crystal lies 19 meV per atom above another structure of this formula, one from OQMD in space group P-6m2 too but with its atoms arranged differently."]}, "run_times": {"this_property": ["Our DFT code, r²SCAN single point with density of states (6 atoms, 600 k-points, 3,240-point k-mesh for the density of states): 90 s on 4 vCPUs (Intel Xeon)."]}}